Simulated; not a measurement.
{"formula": "CeYO2Se", "space_group": "Cm", "property": "effective masses", "method": {"name": "r²SCAN without spin–orbit coupling or phonons, as the bare bands' conductivity masses, averaged over each edge's carriers at 300 K", "program": "The DFT code and BoltzTraP2 26.3.1", "known_error": "We have no test on magnets or on bands as narrow as its holes', whose masses depend strongly on the functional, and whose real carriers often hop as small polarons."}, "notes": ["A carrier's mass is the harmonic mean over directions.", "The distance to the next band is the least at one k-point, among the states within 0.1 eV of the edge.", "A density-of-states mass is that of one band with both spins which would hold as many carriers.", "The moments are held in their order, which a real crystal may have lost at 300 K. Another order, even of nearly the same energy, can halve or double a heavy mass.", "Values are capped at 50 mₑ. A heavier mass is only rough, and the interpolation's noise can make it far too light.", "Coordinates of k are in the reciprocal axes of the conventional cell.", "The remaining notes are on the crystal's structure and ground state.", "The crystal's structure is within 0.1 Å of space group Amm2.", "r²SCAN leaves the 4f electron of trivalent Ce at the Fermi level, which can make an insulator a metal. A partly filled 4f shell has several states in r²SCAN, and a calculation can end in one that is up to 0.1 eV per atom above the lowest.", "Beside the open 4f shell of trivalent Ce, Eu or Yb, the gap in r²SCAN usually opens at the 4f levels, and was 4 to 8 times too narrow in our tests on five oxides.", "r²SCAN can choose the wrong magnetic order, or give one to a crystal that really has none."], "caution": "Some of these results are doubtful; see the notes after them.", "structure": {"cell": {"a": 12.366, "b": 3.908, "c": 4.092, "beta": 90.12}, "sites": [["Ce", "2a", 0, 0, 0], ["Y", "2a", 0.3174, 0, 0.5025], ["O", "2a", 0.387, 0, 0.0033], ["O", "2a", 0.9059, 0, 0.5037], ["Se", "2a", 0.6344, 0, 0.5069]], "relaxed_in": "r²SCAN", "starting_structure": "a calculated one from the Alexandria database"}, "values": {"electron_mass_mₑ": 2.1, "electron_masses_by_direction_mₑ": {"along b": 1.1, "along c": 2.3, "along a": 11}, "electron_density_of_states_mass_mₑ": 1.6, "effective_density_of_conduction_states_at_300_K_per_cm3": 5.1e+19, "conduction_bottom_at": "zone-boundary point k = (1, 0, 0)", "distance_to_the_next_conduction_band_of_its_spin_eV": 0.35, "distance_to_the_conduction_bottom_of_the_other_spin_eV": 0.43, "hole_mass_mₑ": "over 50", "hole_masses_by_direction_mₑ": {"along c": 27, "along b": "over 50", "along a": "over 50"}, "hole_density_of_states_mass_mₑ": 24, "effective_density_of_valence_states_at_300_K_per_cm3": 2.9e+21, "valence_top_at": "Γ", "distance_to_the_next_valence_band_of_its_spin_eV": 1.99, "distance_to_the_valence_top_of_the_other_spin_eV": 2.06}, "ground_state": {"method": "r²SCAN", "program": "dft", "energy_above_hull_meV_per_atom": 0, "magnetic_order": "ferromagnetic", "kind_of_order_is_decided_in_this_method": false}, "notes_on_the_results": {"notes": ["The valence band comes within 0.02 eV of its top at the zone-boundary point k = (1, 0, 0) too.", "Holes, whose edge lies at Γ: 26.7 mₑ along c, 73 along b and 1500 along a, with a harmonic mean of 58. Their band comes within 0.02 eV of that edge at the zone-boundary point k = (1, 0, 0), where the gap counts as direct. Their density-of-states mass, that of one band with both spins which would hold as many carriers as all their valleys do, is 23.7 mₑ. At the edge's own wavevector, the next band of its spin lies 2.07 eV lower. Among the states within 0.1 eV of the edge, that vertical distance falls to about 1.99 eV. The other spin's edge lies about 2.06 eV lower.", "HSE06 puts the conduction bottom at zone-boundary point k = (1, 0, −0.5), so the electrons' masses may differ from these.", "HSE06 puts the valence top at zone-boundary point k = (1, 0, 0), so the holes' masses may differ from these.", "The gap of these bands, 0.59 eV, is well under HSE06's, 3.03, so their edges may be other states than the real ones, or have other shapes.", "The conduction band may be cerium's 4f, which r²SCAN misplaces.", "The remaining notes are on the crystal's structure and ground state.", "The crystal's relaxation began in space group I4mm with 5 atoms in the primitive cell, and didn't keep that symmetry.", "The magnetic order is undecided, since the lowest states are too close to rank with confidence.", "The gap depends on the order: in r²SCAN and on the same k-points, another state, with opposed spins and no net moment, has a gap that is 0.06 eV wider."]}, "run_times": {"this_property": ["r²SCAN single point with band energies, 5 runs (5 atoms, 405 k-points, spin-polarised): from 2.5 min (bands at 148 k-points) to 4.0 min (bands at 260 k-points) on 16 vCPUs (Intel Xeon), summing to 17 min.", "BoltzTraP2, band interpolation and Boltzmann transport (5 atoms, 5 bands, 551 irreducible k-points): 15 s on 4 vCPUs (AMD EPYC).", "Together these used 4.7 vCPU-hours."]}}